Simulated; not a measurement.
{"formula": "Rb4Fe3F12", "space_group": "C2/m", "property": "relaxed structure and formation energy", "method": {"name": "r²SCAN+U (U = 2.5 eV on Fe)", "program": "dft", "known_error": "On oxides and halides with a U in our tests, it missed measured formation enthalpies by 0.03 eV per atom and volumes by 1% on average. Its competing phases and elements may have used any of our builds. Put on one zero, their energies agreed within 0.13 meV per atom in nine of ten, but about one magnetic run in fifty ended in another state."}, "notes": ["A learned potential took the relaxation's first steps, and DFT finished it. No distortion of lower symmetry was looked for, except any that an order of spins or orbitals brings, so the crystal may be unstable against one.", "The hull is built from a list of measured and predicted phases of these elements, in the same method. Most of those were relaxed by a learned potential and then loosely by DFT, which in a few left the potential's cell as it was.", "The energies of the metals with a U, and of O₂, F₂ and Cl₂, each have a shift that is fitted to measured formation enthalpies.", "In our tests on fluorides of Cr and Co, the method favoured the metal's higher valence by about 0.2 eV per metal atom, which bears on the energy above the hull.", "A label such as Rb1 counts that element's sites, in the structure's order.", "The formation energy is relative to bcc Rb, Fe's fitted energy and F₂'s fitted energy.", "In our tests on five chlorides and bromides, the gap in r²SCAN with a U was up to 1.5 eV too narrow. We have tested no fluoride, whose gap may be several eV too narrow.", "r²SCAN+U can choose the wrong magnetic order, or give one to a crystal that really has none.", "With a U, an order of the d orbitals can distort a crystal far more than it really does."], "caution": "Some of these results are doubtful; see the notes after them.", "structure": {"cell": {"a": 10.174, "b": 5.872, "c": 10.133, "beta": 109.06}, "sites": [["Rb", "4i", 0.1381, 0, 0.4113], ["Rb", "4i", 0.2866, 0, 0.8668], ["Fe", "2a", 0, 0, 0], ["Fe", "4i", 0.4178, 0, 0.2503], ["F", "4i", 0.2165, 0, 0.122], ["F", "4i", 0.3912, 0, 0.6485], ["F", "8j", 0.0441, 0.2593, 0.8809], ["F", "8j", 0.1263, 0.2629, 0.6472]], "relaxed_in": "r²SCAN+U (U = 2.5 eV on Fe)", "before_relaxation": {"source": "a guess, made by putting other elements into another crystal's structure, and relaxing or resizing it with learned potentials", "space_group": "R-3m", "cell": {"a": 5.841, "c": 28.715}, "sites": [["Rb", "6c", 0, 0, 0.1365], ["Rb", "6c", 0, 0, 0.2889], ["Fe", "3a", 0, 0, 0], ["Fe", "6c", 0, 0, 0.4175], ["F", "18h", 0.1591, 0.8409, 0.4511], ["F", "18h", 0.164, 0.836, 0.627]]}}, "values": {"formation_energy_eV_per_atom": -2.858, "energy_above_hull_meV_per_atom": 2, "band_gap_eV": 1.67, "gap_is_direct": false, "least_direct_gap_eV": 3.47, "density_g_per_cm3": 4.28, "volume_Å3_per_atom": 15.06, "magnetic_order": "ferrimagnetic", "kind_of_order_is_decided_in_this_method": false, "net_moment_μB_per_formula_unit": 6.0, "dimensions_of_bonding": 3, "is_polar": false, "nearest_neighbours_Å": {"Fe–F": 1.88, "Rb–F": 2.75}, "neighbours": {"Rb1": "12 F at 2.88 to 3.31 Å [RbF₁₂ anticuboctahedron]", "Rb2": "12 F at 2.75 to 2.94 Å [RbF₁₂ cuboctahedron]", "Fe1": "6 F (4 at 2.08 and 2 at 2.15 Å) [FeF₆ octahedron, angles 86 to 94°]", "Fe2": "6 F (3 at 1.88, 1 at 2.04 and 2 at 2.06 Å) [FeF₆ octahedron, angles 87 to 96°]", "F1": "2 Fe at 2.04 and 2.15 Å (176° apart) and 4 Rb (1 at 2.90, 2 at 2.94 and 1 at 3.28 Å)", "F2 and F4": "1 Fe at 1.88 Å and 4 Rb at 2.75 to 2.99 Å", "F3": "2 Fe at 2.06 and 2.08 Å (176° apart) and 4 Rb (3 at 2.94 and 1 at 3.31 Å)"}, "shortest_distances_of_other_pairs_Å": {"Rb–Fe": 3.57, "Rb–Rb": 3.79}, "lowest_mixture_of_other_formulas": [{"formula": "Rb2FeF5", "space_group": "Pnma", "share_of_atoms": 0.632, "formation_energy_eV_per_atom": -2.917, "structure_is_from": "the Materials Project"}, {"formula": "RbFe2F6", "space_group": "Pnma", "share_of_atoms": 0.237, "formation_energy_eV_per_atom": -2.747, "structure_is_from": "the Materials Project"}, {"formula": "RbFeF3", "space_group": "I4/mcm", "share_of_atoms": 0.132, "formation_energy_eV_per_atom": -2.786, "structure_is_by_analogy": true}], "energy_above_that_mixture_meV_per_atom": 2}, "notes_on_the_results": {"notes": ["The crystal's relaxation began in space group R-3m with 19 atoms in the primitive cell, and didn't keep that symmetry.", "Through its 6 F, Fe1 shares corners with 6 Fe (Fe–F–Fe 176°). Through its 6 F, Fe2 shares corners with 3 Fe (Fe–F–Fe 176°). That count leaves out Rb.", "Another structure of this formula, one built by analogy with a form of K₄Fe₃F₁₂, in space group R-3m, is level with the crystal, and has nearly the same volume.", "The magnetic order is undecided, since the lowest states are too close to rank with confidence.", "Occupations of the d shells' natural orbitals, out of 1 for each spin, with U = 2.5 eV on Fe: Fe1, majority 1.00 × 3, 0.99 × 2 and minority 1.00, 0.08, 0.07, 0.03 × 2; Fe2, majority 1.00 × 2, 0.99 × 3 and minority 0.21, 0.20, 0.09 × 3.", "The electrons with a U may settle in several states, and this is the lowest that a search found in this cell. The orbitals with a U have less symmetry than the starting structure, and the atoms were free to follow.", "The band gap runs from the top of the valence bands at the zone-boundary point k = (1, 0, −0.5) in the majority spin to the bottom of the conduction bands at the zone-boundary point k = (0, 0, 0.5) in the other. The least direct gap within one spin lies at the zone-boundary point k = (1, 0, −0.5). Here k is in the reciprocal axes of the conventional cell."]}, "run_times": {"relaxation_and_ground_state": ["The learned potential PET-OMat, first guess at the structure, which DFT may not use (19 atoms): 11 s on 4 vCPUs (AMD EPYC).", "r²SCAN+U single point, 3 runs (19 atoms, 32 k-points, spin-polarised): 65 s to 6.2 min each on 4 vCPUs (Intel Xeon), summing to 8.9 min.", "r²SCAN+U search for the lowest filling of the orbitals, 3 runs (19 atoms, spin-polarised, light settings): from 26 s (15 k-points) to 12 min (16 k-points) on 4 vCPUs (Intel Xeon), summing to 15 min.", "r²SCAN+U single point, 12 runs (19 atoms): from 15 s (32 k-points, light settings) to 85 s (32 k-points, spin-polarised) on 4 vCPUs (Intel Xeon), summing to 7.2 min.", "r²SCAN+U single point, 10 runs (38 atoms, 16 k-points, spin-polarised, light settings): 7 to 20 s each on 16 vCPUs, summing to 2.4 min.", "r²SCAN+U relaxation, 6 runs (spin-polarised): from 14 s (19 atoms, 32 k-points, 4 steps) to 2.0 min (38 atoms, 80 k-points, 6 steps) on 16 vCPUs, summing to 5.3 min.", "r²SCAN+U single point with band energies, 2 runs (19 atoms, 160 k-points, spin-polarised): 34 s (bands at 40 k-points) and 40 s (bands at 77 k-points) on 16 vCPUs (Intel Xeon).", "Together these used 4.5 vCPU-hours."]}}